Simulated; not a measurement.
{"formula": "TiIrZnGa", "space_group": "F-43m", "property": "refractive index and optical absorption", "method": {"name": "r²SCAN by independent particles, moved to HSE06's gap, without excitons, local fields, phonons or spin–orbit coupling", "program": "dft", "known_error": "In our tests on 54 crystals with direct gaps over 1.2 eV, it missed the refractive index measured below the gap by 3% on average, while Abbe numbers were about a quarter too high, and absorption near the edge was often only half the measured."}, "notes": ["If p, d or f levels of Ir form a band edge, spin–orbit coupling mixes them, which can brighten a weak or forbidden transition, though not one that parity forbids.", "The onsets share the error of HSE06's gap. In our tests on nine compounds of Pd, Pt or Ir without moments, none an oxide, fluoride or chloride, HSE06 missed the measured gap by 0.3 eV on average, either way.", "The remaining notes are on the crystal's structure and ground state.", "In an intermetallic compound, boride, carbide or silicide of a transition metal, the gap in r²SCAN can be too wide as well as too narrow."], "caution": "Some of these results are doubtful; see the notes after them.", "values": {"refractive_index_at_long_wavelengths": 4.82, "electronic_permittivity": 23.3, "refractive_index_at_589_nm": 6.78, "abbe_number": null, "onset_of_direct_absorption_at_1_per_μm_eV": 1.12, "onset_above_band_gap_eV": 0.43, "onset_of_direct_absorption_at_10_per_μm_eV": 1.59, "direct_absorption_at_589_nm_per_μm": 57, "efficiency_of_an_ideal_solar_cell_0.5_μm_thick_by_direct_absorption_percent": 16.0}, "structure": {"cell": {"a": 6.123}, "sites": [["Ti", "4a", 0, 0, 0], ["Ir", "4c", 0.25, 0.25, 0.25], ["Zn", "4d", 0.75, 0.75, 0.75], ["Ga", "4b", 0.5, 0.5, 0.5]], "relaxed_in": "r²SCAN", "starting_structure": "a calculated one from the Alexandria database"}, "ground_state": {"method": "r²SCAN", "program": "dft", "energy_above_hull_meV_per_atom": 88, "magnetic_order": "none"}, "notes_on_the_results": {"notes": ["Every transition is moved up by 0.36 eV, which makes the least direct gap 1.10 eV, as in HSE06. The band gap in HSE06 is 0.69 eV, and without phonons nothing is absorbed between the two.", "The transition across r²SCAN's least direct gap, at L, is weak: its Kane energy 2|p|²/m is 0.90 eV, as a mean over polarisations. That is summed over the 2 transitions within about 0.03 eV of the lowest. The first transition at that point whose mean Kane energy is 1 eV or more lies 0.90 eV higher.", "Up to 8 eV, the mean ε₂, smoothed by 0.1 eV, has peaks of 40 at 2.5 eV and 22 at 4.3 eV.", "Light of 589 nm lies above the direct gap, so the index there is the real part of a complex one, which we haven't tested and which can change fast with the wavelength. The index doesn't rise from 656 nm to 486, where it is 6.13 and 5.30, so it has no Abbe number.", "Sunlight (AM1.5G) offers 61.0 mA/cm² above the band gap of 0.69 eV, of which a film 500 nm thick on a mirror, with no reflection at its front, absorbs 43.2 by direct transitions. With only the radiative loss of a perfect absorber with that gap, a film's efficiency would be 16.0%. With so indirect a gap a real film also absorbs with a phonon's help, as silicon does, and could be far more efficient.", "Spin–orbit coupling, which is left out, narrows the least direct gap by 0.05 eV, and may move the onsets by as much."]}, "run_times": {"this_property": ["HSE06 single point with band energies (4 atoms, 7×7×7 k-mesh, bands at 2 k-points): 14 s on 16 vCPUs (AMD EPYC).", "r²SCAN single point with independent-particle optics (4 atoms, 8×8×8 k-mesh, 51 bands, k·p interpolation between the k-points): 24 s on 4 vCPUs (AMD EPYC).", "r²SCAN single point with independent-particle optics (4 atoms, 8×8×8 k-mesh, 1 k-point for the optics, 17 empty bands): 8 s on 4 vCPUs (AMD EPYC).", "Together these used 5.9 vCPU-minutes."]}}